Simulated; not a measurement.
{"title": "Diffusion of Pt through ZrSi₂, by Zr vacancies", "series": ["Guests in ZrSi₂, on the Zr site", "Pt in silicides, on a metal's site"], "method": "Plane-wave PAW DFT in our DFT code, in a neutral periodic cell of the ideal crystal, of fixed size, at 0 K, with no zero-point energy or spin–orbit coupling. The learned potential PET-MAD-S 1.6 proposed starting structures, and gives none of the values. r²SCAN relaxed them with quicker settings: a 2×2×2 k-mesh, a smearing of 0.2 eV, coarser grids, larger cores for a host's late metals, and plane waves that fade out around 390 eV. r²SCAN's energies are single points at those structures, on a 5×5×5 mesh (interpolated from a coarser one) with that cutoff at 570 eV and a search for lower electronic and magnetic states, and are extrapolated from a smearing of 0.1 eV to none. PBEsol, RPBE and optB86b-vdW gave single points on the coarse mesh, with spin only where r²SCAN has moments and with those structures stretched to each one's own lattice, and take r²SCAN's correction for the mesh.", "search": "The potential found 41 forms and tried 165 paths between them. r²SCAN then made 27 relaxations, screened the saddles that could matter by single points, and made 40 climbing-image elastic bands, from bent starts. No saddle's vibrations were calculated. The search allows one vacancy, within 6.6 Å of the guest, and at most one host atom on a wrong site, so it leaves out clusters of vacancies. This is diffusion through the perfect lattice, while in a real film grain boundaries are often much faster.", "definitions": "The migration barrier is the highest saddle of the lowest path found on which the guest can travel without end, over the defect's lowest form. The pair has to travel as a whole, so the vacancy must also get round the guest, or leave it and come back. A binding energy is positive where the two attract. The activation energies are the highest saddle over the lone guest on its site, with and without the cost of making the vacancy, and hold at low temperature while few guests are paired. But where a vacancy costs less than the binding energy, most guests on these sites are paired in equilibrium, so the one with equilibrium vacancies counts from the pair, and equals the migration barrier. Clusters aren't allowed for. A guest that prefers another sort of site has to pay that difference too. A removed host atom goes to a reservoir at either of two limits. Each is where the host meets that pure element (hexagonal close-packed Zr; diamond-cubic Si) or, if that comes first, where the other element's vacancies cost nothing. Each method has its own limits, which are named as in r²SCAN. These are outer bounds, which ignore antisites, the host's other compounds and any that the guest would form. A relaxation volume is by how much the defect would swell the crystal at a fixed shape (which the bulk modulus also assumes), and directions are on the conventional cell's three axes.", "known_errors": "Against measurements, the main method's activation energies with equilibrium vacancies, taken at a pure element's chemical potential or midway between the two and not at these records' narrower limits, were 51% off on average (2.25 eV, and at worst 101% too high, for Mo in MoSi₂) for 10 cases in TiC, ZrC, NbC, NiAl, MoSi₂, TiSi₂, CoSi₂ and TiN, and 9 were too high. That misses our mark for the values. The other functionals erred alike. The cell's size and the search's limits explain a part. The rest, which wasn't tested, is probably that real samples are off stoichiometry, and diffuse by clusters of defects or along boundaries. So diffusion in a real film may be many decades faster. The barrier wasn't checked apart from the other terms. In tests, a final mesh 1.6 times as dense moved 9 barriers by 0.01 eV on average (0.4% of their size, and 0.03 eV at most), and 21 vacancies' formation energies by 0.03 eV on average (1.4% of their size, and 0.13 eV at most). Cells of twice the size moved 14 barriers by 0.09 eV on average (3.0% of their size, and 0.39 eV at most), and 12 vacancies' formation energies by 0.07 eV on average (2.3% of their size, and 0.29 eV at most). VASP in our DFT code's place moved 7 barriers by 0.01 eV on average (0.3% of their size, and 0.02 eV at most), and 4 vacancies' formation energies by 0.01 eV on average (0.3% of their size, and 0.02 eV at most). The search can miss a lower path or form. Of 53 routes that a test searched again, twice as hard and with other potentials, 4 ended with a saddle or a resting form over 0.1 eV lower, and 2 with one that much higher, by up to 23% of the barrier. Binding energies are less sure in proportion. The denser mesh moved 7 of them by 0.03 eV on average (9% of their size, and 0.06 eV at most), and the larger cells moved 10 by 0.04 eV (10%, and 0.14 eV at most).", "doubts": ["Some of these results are doubtful; see the notes after them."], "host": {"name": "ZrSi₂", "structure": "ZrSi₂ type (C49)", "space_group": "Cmcm (63)", "r²SCAN lattice constants, Å": [3.688, 14.868, 3.666], "r²SCAN bulk modulus, GPa": 133, "supercell": "120 sites, at least 13.93 Å from their images", "formation energy, eV per atom": {"r²SCAN": -0.66, "PBEsol": -0.76, "RPBE": -0.63, "optB86b-vdW": -0.67}, "r²SCAN mean Bader charges, e": {"Zr": 1.44, "Si": -0.72}, "r²SCAN chemical potentials, in eV from the pure elements'": {"Zr-rich (where Si vacancies cost nothing)": {"Zr": -0.4, "Si": -0.79}, "Si-rich": {"Zr": -1.99, "Si": 0.0}}}, "values": {"vacancy's formation energy, eV": {"against pure Zr": {"r²SCAN": 3.59, "PBEsol": 3.58, "RPBE": 3.28, "optB86b-vdW": 3.44}, "Zr-rich (where Si vacancies cost nothing)": {"r²SCAN": 3.19, "PBEsol": 3.58, "RPBE": 3.05, "optB86b-vdW": 3.44}, "Si-rich": {"r²SCAN": 1.61, "PBEsol": 1.3, "RPBE": 1.39, "optB86b-vdW": 1.43}}, "activation energy with equilibrium vacancies, eV": {"Zr-rich (where Si vacancies cost nothing)": {"r²SCAN": 6.53, "PBEsol": 7.08, "RPBE": 6.26, "optB86b-vdW": 6.77}, "Si-rich": {"r²SCAN": 4.94, "PBEsol": 4.8, "RPBE": 4.59, "optB86b-vdW": 4.76}}, "binding energy of the lowest pair, eV": {"r²SCAN": 0.21, "PBEsol": -0.03, "RPBE": 0.06, "optB86b-vdW": -0.04}, "activation energy at a fixed concentration of vacancies, eV": {"r²SCAN": 3.34, "PBEsol": 3.5, "RPBE": 3.2, "optB86b-vdW": 3.33}, "the path's highest hop that moves the guest": {"in which": "an atom of Zr moves 2.12 Å, an atom of Si moves 1.77 Å and the guest moves 1.61 Å", "its top over the lowest pair, eV": {"r²SCAN": 3.55, "PBEsol": 3.47, "RPBE": 3.26, "optB86b-vdW": 3.29}}, "directions": "That barrier is for travel along [1 0 0] or any equivalent. A vacancy that goes further than 6.6 Å from the guest wasn't tried, and might open more directions at that barrier.", "migration barrier within the (0 1 0) plane or any equivalent (an upper bound), eV": {"r²SCAN": 4.01, "PBEsol": 3.87, "RPBE": 3.64, "optB86b-vdW": 3.68}, "migration barrier in all three dimensions (an upper bound), eV": {"r²SCAN": 5.15, "PBEsol": 4.89, "RPBE": 4.63, "optB86b-vdW": 4.76}, "agreement": "r²SCAN, PBEsol, RPBE and optB86b-vdW put the migration barrier from 3.26 to 3.55 eV, a spread of 8% of r²SCAN's value."}, "the lowest form, in r²SCAN": {"form": "The guest lies off the sites, 1.96 Å from the nearest. Empty or shared sites: Si (2.0 Å from the guest), Zr (2.9 Å from the guest), Zr (2.9 Å from the guest). An atom of Si lies off the sites, 2.34 Å from the guest.", "guest's nearest atoms' distances, Å": {"Si": [2.31, 2.32, 2.32, 2.34, 2.35], "Zr": [2.91]}, "guest's Bader charge, e": -2.64, "guest's Bader volume, Å³": 25.3, "guest's moment, μB": 0.0, "relaxation volume, Å³": 3.1, "atoms around the guest (x y z from it, Å)": "Si -0.25 2.29 0.00; Si -0.03 -0.70 -2.21; Si -0.03 -0.70 2.21; Si -2.33 -0.21 0.00; Si 2.22 -0.79 0.00; Zr 0.08 -2.91 0.00; Zr 1.87 1.41 1.87; Zr 1.87 1.41 -1.87"}, "the highest saddle, in r²SCAN": {"on a hop in which": "an atom of Zr moves 2.12 Å, an atom of Si moves 1.77 Å and the guest moves 1.61 Å", "guest's nearest atoms' distances, Å": {"Si": [2.27, 2.37, 2.37, 2.46, 2.5], "Zr": [2.92]}, "guest's Bader charge, e": -1.89, "guest's Bader volume, Å³": 22.4, "guest's moment, μB": 0.0, "relaxation volume, Å³": 6.8, "atoms around the guest (x y z from it, Å)": "Si -1.64 1.13 1.08; Si 0.39 -2.03 1.16; Si 0.72 -0.93 -2.06; Si 2.13 0.89 0.84; Si -1.42 -1.88 -0.85; Zr 0.36 0.21 2.89; Si -1.42 2.50 -0.92; Si -1.32 0.94 -2.68; Zr -3.30 0.20 -0.88; Zr 0.39 3.31 0.92; Si 2.25 2.49 -0.93"}, "path": {"about": "Energies here are r²SCAN's with the quicker settings, over form A, which is the lowest with the final ones. These hops can be repeated without end, and each round advances the guest by 1.84 Å along [1 0 0] on average.", "forms": {"A": {"energy, eV": 0.0, "form": "The guest lies off the sites, 1.96 Å from the nearest. Empty or shared sites: Si (2.0 Å from the guest), Zr (2.9 Å from the guest), Zr (2.9 Å from the guest). An atom of Si lies off the sites, 2.34 Å from the guest."}, "B": {"energy, eV": 0.09, "form": "The guest lies off the sites, 1.89 Å from the nearest. Empty sites: Zr (2.9 Å from the guest), Zr (4.6 Å from the guest)."}, "C": {"energy, eV": 0.25, "form": "The guest lies off the sites, 1.04 Å from the nearest. Empty sites: Zr (1.0 Å from the guest), Zr (4.0 Å from the guest)."}, "D": {"energy, eV": 0.18, "form": "The guest lies off the sites, 1.97 Å from the nearest. Empty sites: Zr (2.9 Å from the guest), Zr (3.0 Å from the guest)."}, "E": {"energy, eV": 3.28, "form": "The guest lies off the sites, 1.04 Å from the nearest. Empty or shared sites: Zr (1.0 Å from the guest), Si (3.3 Å from the guest), Zr (5.0 Å from the guest), Zr (5.4 Å from the guest). An atom of Si lies off the sites, 2.33 Å from the guest. An atom of Zr (4.4 Å from the guest) lies off the sites, 2.54 Å from an atom of Si."}}, "hops": [{"from": "B", "to": "C", "in which": "the guest moves 2.72 Å", "top, eV": 1.25}, {"from": "C", "to": "D", "in which": "the guest moves 2.17 Å", "top, eV": 2.15}, {"from": "D", "to": "C", "in which": "the guest moves 2.01 Å", "top, eV": 1.76}, {"from": "C", "to": "E", "in which": "an atom of Zr moves 2.12 Å, an atom of Si moves 1.77 Å and the guest moves 1.61 Å", "top, eV": 3.49}, {"from": "E", "to": "E", "in which": "the guest moves 0.95 Å", "top, eV": 3.45}, {"from": "E", "to": "C", "in which": "an atom of Zr moves 2.12 Å, an atom of Si moves 1.77 Å and the guest moves 1.61 Å", "top, eV": 3.49}, {"from": "C", "to": "B", "in which": "the guest moves 2.72 Å", "top, eV": 1.25}]}, "notes_on_the_results": {"doubts": ["The host's atoms are arranged otherwise in the lowest pair than round the lone vacancy. The other methods take r²SCAN's choice for each, which may itself make their binding energies differ."]}, "run_times": ["r²SCAN relaxation of the perfect supercell, in our DFT code (120 atoms): 83 s on 16 vCPUs (AMD EPYC).", "r²SCAN single points at the full cutoff, on the fine mesh with a search for lower electronic states, and on the coarse mesh, in our DFT code, 14 runs (119 to 120 atoms): 34 to 41 s each on one H100.", "single points in PBEsol, RPBE, optB86b-vdW, in our DFT code, 4 runs (119 to 120 atoms): 10 to 64 s each on one H100.", "relaxations of a reference crystal or molecule in each functional, in our DFT code, 8 runs (1 to 8 atoms): 11 to 342 s each on 8 vCPUs (AMD EPYC, Intel Xeon, Intel Xeon Platinum 8259CL).", "a search for forms and paths with the learned potential PET-MAD-S 1.6, which only proposes structures (119 atoms): 4,604 s on 8 vCPUs (AMD EPYC).", "a stretch of the search for the lowest path, which is many r²SCAN relaxations and elastic bands, in our DFT code (119 atoms): 904 s on one H100.", "a search for single sites' forms with the learned potential PET-MAD-S 1.6, which only proposes structures, 2 runs (119 to 120 atoms): 184 to 249 s each on 4 vCPUs (AMD EPYC, Intel Xeon).", "r²SCAN relaxations of one site, in our DFT code, 2 runs (119 to 120 atoms): 125 to 412 s each on 8 vCPUs (AMD EPYC, Intel Xeon 6975P-C)."]}